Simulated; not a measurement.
{"formula": "Ti4TaNb2", "space_group": "P-1", "property": "relaxed structure and formation energy", "method": {"name": "r²SCAN", "program": "dft", "known_error": "On alloys and other crystals with few anions or none in our tests, it missed measured formation enthalpies by 0.05 eV per atom and volumes by 1.5% on average. Its competing phases and elements may have used any of our builds. Put on one zero, their energies agreed within 0.13 meV per atom in nine of ten, but about one magnetic run in fifty ended in another state."}, "notes": ["A learned potential took the relaxation's first steps, and DFT finished it. No distortion of lower symmetry was looked for, except any that an order of spins or orbitals brings, so the crystal may be unstable against one.", "The values with spin–orbit coupling rest on a further run, with no atom moved. All the others leave it out.", "The hull is built from a list of measured and predicted phases of these elements, in the same method. Most of those were relaxed by a learned potential and then loosely by DFT, which in a few left the potential's cell as it was.", "In our tests the cohesive energies of 22 transition metals missed by 0.4 eV per atom on average, and a compound carries its elements' errors in proportion.", "The states at the Fermi level are averaged over about 0.1 eV.", "A label such as Ti1 counts that element's sites, in the structure's order.", "The formation energy is relative to ω-Ti (lower in r²SCAN than its usual form), bcc Ta and bcc Nb.", "Our list of phases has no other structure of this formula, so none was compared."], "values": {"formation_energy_eV_per_atom": 0.055, "energy_above_hull_meV_per_atom": 57, "cohesive_energy_eV_per_atom": 5.6, "band_gap_eV": 0.0, "states_at_fermi_level_per_eV_per_atom": 1.42, "unenhanced_sommerfeld_coefficient_mJ_per_K2_per_mol_of_atoms": 3.34, "density_g_per_cm3": 7.54, "volume_Å3_per_atom": 17.55, "magnetic_order": "none", "formation_energy_with_spin_orbit_eV_per_atom": 0.053, "band_gap_with_spin_orbit_eV": 0.0, "states_at_fermi_level_with_spin_orbit_per_eV_per_atom": 1.42, "dimensions_of_bonding": 3, "is_polar": false, "nearest_neighbours_Å": {"Nb–Nb": 2.72, "Ti–Nb": 2.75, "Ti–Ti": 2.78, "Ta–Nb": 2.79}, "neighbours": {"Ti1": "7 Ti at 2.78 to 3.17 Å, 4 Nb (2 at 2.81 to 2.84 and 2 at 3.18 to 3.25 Å) and 2 Ta at 2.94 and 3.18 Å", "Ti2": "4 Nb (2 at 2.75 to 2.78 and 2 at 3.28 to 3.48 Å), 7 Ti at 2.78 to 3.17 Å and 2 Ta at 2.92 and 3.05 Å", "Ta": "4 Nb (2 at 2.79 and 2 at 3.47 Å), 2 Ta at 2.86 Å and 8 Ti at 2.92 to 3.18 Å", "Nb": "4 Nb (1 at 2.72, 2 at 2.86 and 1 at 3.29 Å), 8 Ti (4 at 2.75 to 2.84 and 4 at 3.18 to 3.48 Å) and 2 Ta at 2.79 and 3.47 Å"}, "lowest_mixture_of_other_formulas": [{"formula": "Ti", "share_of_atoms": 0.571}, {"formula": "Ta2Nb3", "space_group": "C2/m", "share_of_atoms": 0.294, "formation_energy_eV_per_atom": -0.005, "structure_is_by_analogy": true}, {"formula": "Ta3Nb13", "space_group": "Amm2", "share_of_atoms": 0.135, "formation_energy_eV_per_atom": -0.003, "structure_is_from": "Alexandria"}], "energy_above_that_mixture_meV_per_atom": 57}, "structure": {"cell": {"a": 2.864, "b": 7.068, "c": 7.088, "alpha": 118.54, "beta": 94.49, "gamma": 98.36}, "sites": [["Ti", "2i", 0.3346, 0.7119, 0.1488], ["Ti", "2i", 0.3388, 0.5801, 0.7117], ["Ta", "1a", 0, 0, 0], ["Nb", "2i", 0.1069, 0.8587, 0.5676]], "relaxed_in": "r²SCAN", "before_relaxation": {"source": "a calculated one from the Alexandria database", "space_group": "P-1", "cell": {"a": 2.861, "b": 7.09, "c": 7.121, "alpha": 118.7, "beta": 95.01, "gamma": 98.21}, "sites": [["Ti", "2i", 0.3289, 0.7115, 0.1473], ["Ti", "2i", 0.3477, 0.5779, 0.7104], ["Ta", "1a", 0, 0, 0], ["Nb", "2i", 0.1143, 0.8588, 0.5686]]}}, "notes_on_the_results": {"notes": ["No lower state came from starting with parallel or opposed spins."]}, "run_times": {"relaxation_and_ground_state": ["The learned potential PET-MAD, first guess at the structure, which DFT may not use (7 atoms): 15 s on 4 vCPUs (AMD EPYC).", "r²SCAN single point (7 atoms, 72 k-points, spin-polarised): 20 s on 4 vCPUs (AMD EPYC).", "r²SCAN single point, 19 runs: from 8 s (7 atoms, 420 k-points, light settings) to 53 s (14 atoms, 240 k-points, spin-polarised, light settings) on 16 vCPUs (AMD EPYC), summing to 6.0 min.", "r²SCAN relaxation (7 atoms, 330 k-points, 7 steps): 16 s on 16 vCPUs (AMD EPYC).", "r²SCAN single point with band energies (7 atoms, 420 k-points, bands at 988 k-points): 17 s on 16 vCPUs (AMD EPYC).", "r²SCAN single point with density of states (7 atoms, 160 k-points, 1,280-point k-mesh for the density of states): 11 s on 16 vCPUs (AMD EPYC).", "r²SCAN+SOC single point with density of states (7 atoms, 160 k-points, 1,280-point k-mesh for the density of states): 42 s on 16 vCPUs (Intel Xeon).", "Together these used 2.0 vCPU-hours."]}}